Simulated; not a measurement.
{"step": "AlH(Me-amd)* → AlH* + Me-amd*", "abbreviations": {"Me-amd": "N,N'-dimethylacetamidinate, C4H9N2"}, "face": "θ-CuAl₂(001)", "about": "Part of a network of reactions for the thermal atomic layer deposition of CuAl2 on itself. The slab was cut from the crystal at rev-vdW-DF2's lattice (a = 6.044, c = 4.870 Å), and is 7.1 Å thick, with its lowest 55% of atoms held and Al outermost. In rev-vdW-DF2 it had the lowest surface energy of 29 endings of 9 low-index faces that aren't polar, each in its smallest cell, at chemical potentials midway between those of the film's equilibria with its two neighbouring solids. In rev-vdW-DF2's tests of this slab with Cl, CO and an adatom, a finer k-mesh than the energies' moved an energy of adsorption by up to 0.07 eV (5.8%), a wider cell (where the site was the same) by 0.02 eV (1.8%), and more held layers by 0.10 eV (8.0%), where the percentages are of those energies' mean size. The film is taken to be this form of the crystal, though it may grow in another, or be amorphous.", "method": "Plane-wave PAW DFT in our DFT code. rev-vdW-DF2 made the structures and vibrations, from starts that learned potentials proposed, and r²SCAN+rVV10, optB88-vdW and RPBE are single points on those structures. optB88-vdW is close kin to rev-vdW-DF2, so their agreement shows little, and RPBE has no dispersion, so it binds large fragments too weakly. A star marks what is adsorbed. Each fragment is alone in its cell on a clean face, where a film that grows is crowded and rough. Energies are electronic, with no zero-point energy unless they say so. The slab is Al64Cu24, with its lowest 48 atoms held, in a cell of 1.46 nm² by 25 Å, with a dipole correction. Its k-mesh is 3×3 for structures and 3×3 for energies, which are extrapolated from a Gaussian smearing of 0.2 eV. Each energy had a search for lower electronic states. rev-vdW-DF2's also tested for a magnet, and the other methods have spin only where it found one. Wavenumbers are with the slab held still, so by the reduced mass the stretch of a bond to one of its atoms is too low, by up to about half where that atom is much the lighter. Reactants and products are each at their lowest found, and apart, from runs that aren't among those timed here. Atoms count as bonded within 1.22 times the sum of their covalent radii plus 0.1 Å, and hollows of different stacking aren't told apart.", "search": "The learned potential PET-MAD began 32 scans, and refined the lowest, which it also tried at 24 other places. Another learned potential climbed from 32 copies of the lowest tops. DFT tried 4 of the lowest paths, and a lower one may exist. Moves between sites and conformers are taken to be faster than the step. One calculator jumped between all these structures, which is the likely cause of any warning on its trajectory's energy.", "known_errors": ["Against 15 barriers of small molecules on Ru, Rh, Ir and NiAl, derived from measurements (three are those of functionals that match molecular beams, one of them RPBE), the mean absolute error was 0.41 eV (46% of the mean size) in rev-vdW-DF2, 0.50 (55%) in r²SCAN+rVV10, 0.35 (39%) in optB88-vdW and 0.16 (18%) in RPBE. On average rev-vdW-DF2 put the 7 from the gas 0.56 eV (77%) too low, the 5 splittings on the surface 0.29 eV (31%) too low and the 3 recombinations 0.28 eV (22%) too high. In rev-vdW-DF2, 29 differences between them of over 0.2 eV (0.87 on average) were 58% off, and 86% had the right sign. So rev-vdW-DF2 missed our pass mark (0.2 eV and 25%, with differences under 50% off and 85% right in sign). RPBE met it. Trends between faces are barely tested. No measured case had a halogen, a precursor or a large ligand, or was on Mo or a silicide.", "In all 26 whole reactions that were checked against tabulated enthalpies (of metal halides, carbonyls and RuO₄), all four methods put the way from the gaseous precursor to the film too far uphill, by a mean 1.6 to 1.9 eV a molecule (47% to 57% of the mean size). Their spread doesn't show this error, and how it's shared among the steps is unknown.", "A random 162 steps were searched again on PET-MAD alone, about three times as hard and from another seed. In rev-vdW-DF2 its top was over 0.1 eV lower (about 14% of a typical barrier) in 24, and that much higher in 11. Only 10 of the lower ones were converged saddles that lead to the products, and those were at most 0.5 eV lower.", "As a test of the program alone, VASP made r²SCAN+rVV10 single points on the same structures for 1099 steps of smaller fragments without spin. Its barriers differed from our DFT code's by a mean 0.004 eV (0.6% of their mean size), and by at most 0.03."], "outcome": "The top is a saddle that was converged on DFT's forces, with a negative curvature along its mode. DFT relaxations from its two sides gave the structures before and after it. Those could stop at 0.05 eV/Å, so either may be a shelf and no true minimum.", "top_above_the_reactants_eV": {"rev-vdW-DF2": 0.54, "r²SCAN+rVV10": 0.54, "optB88-vdW": 0.6, "RPBE": 0.26, "range": "0.34 eV, 70% of their mean size (0.06 eV without RPBE)"}, "reaction_energy_eV": {"rev-vdW-DF2": 0.01, "r²SCAN+rVV10": 0.0, "optB88-vdW": 0.09, "RPBE": -0.41, "range": "0.50 eV, 392% of their mean size (0.09 eV without RPBE)", "signs": "differ, but only by RPBE's"}, "rates": {"about": "By transition-state theory, at kT/h over the highest in free energy of the top and the two sides, with no tunnelling, diffusion or count of equivalent paths. Where two fragments meet, a constant is per site, and is to be multiplied by both coverages. The adsorbate's atoms vibrate harmonically on a rigid slab, with imaginary modes and those under 50 cm⁻¹ raised to that, which understates the entropy of what is loosely bound.", "°C": [200, 300, 400], "forward": {"rev-vdW-DF2_zero_point_change_to_the_top_eV": -0.01, "rev-vdW-DF2_prefactor_over_the_top_at_300_°C_per_s": "1.3e+14", "log10_rate_constant_per_s": {"rev-vdW-DF2": [8.4, 9.5, 10.2], "r²SCAN+rVV10": [8.5, 9.5, 10.3], "optB88-vdW": [7.7, 8.9, 9.8], "RPBE": [11.4, 12.0, 12.3], "range": [3.7, 3.1, 2.5], "range_without_RPBE": [0.8, 0.6, 0.5]}}, "backward": {"rev-vdW-DF2_zero_point_change_to_the_top_eV": -0.02, "rev-vdW-DF2_prefactor_over_the_top_at_300_°C_per_s": "4.2e+12", "log10_rate_constant_per_s": {"rev-vdW-DF2": [7.1, 8.1, 8.8], "r²SCAN+rVV10": [7.1, 8.1, 8.8], "optB88-vdW": [7.4, 8.3, 9.0], "RPBE": [5.6, 6.9, 7.8], "range": [1.8, 1.4, 1.2], "range_without_RPBE": [0.3, 0.2, 0.2]}}}, "in_rev-vdW-DF2": {"apart": {"AlH(Me-amd)*": "Al to 3 Al; N to 1 Al (×2); C to 1 Al", "AlH*": "Al to 4 Al and 1 Cu; H to 1 Al", "Me-amd*": "N to 1 Al (×2)"}, "along_the_path": {"before": {"eV_against_the_top_on_the_structures_mesh": -0.11, "parting_Al1–N12_Å": 2.16, "bonded": "Al to 3 Al; N to 1 Al (×2)"}, "top": {"eV_against_the_top_on_the_structures_mesh": 0.0, "parting_Al1–N12_Å": 2.8, "bonded": "Al to 3 Al; N to 1 Al (×2)"}, "after": {"eV_against_the_top_on_the_structures_mesh": -0.35, "parting_Al1–N12_Å": 4.24, "bonded": "Al to 4 Al and 1 Cu; N to 1 Al (×2)"}}, "at_the_top": {"bonds_to_the_slab_Å": {"Al1–Al(s)": [2.52, 2.53, 3.03], "N6–Al(s)": [1.96], "N12–Al(s)": [1.97]}, "own_bonds_Å": {"C2–N6": 1.47, "N6–C7": 1.34, "C7–C8": 1.51, "C7–N12": 1.35, "N12–C13": 1.47, "Al1–H17": 1.61}, "bader_charge_e": -0.9, "bader_charges_e": {"Al1": 0.77, "C2": 0.31, "N6": -1.36, "C7": 1.0, "C8": 0.01, "N12": -1.38, "C13": 0.3}, "work_function_eV": {"clean": 4.06, "with_it": 3.42}, "largest_move_of_a_slab_atom_Å": 0.47, "wavenumbers_cm-1": "61i 45 71 100 121 133 193 207 224 230 235 243 255 302 352 357 410 429 515 563 624 820 958 1002 1022 1077 1086 1107 1128 1143 1342 1365 1372 1406 1414 1431 1437 1439 1447 1463 1493 1747 2910 2911 2952 2971 2973 2992 2993 3024 3072", "structure_Å": "Al1 0.00 0.00 1.81; C2 3.05 -3.16 3.04; H3 3.23 -4.13 3.52; H4 3.03 -2.36 3.79; H5 3.91 -2.96 2.38; N6 1.83 -3.15 2.22; C7 0.66 -3.04 2.85; C8 0.58 -3.22 4.34; H9 -0.32 -3.79 4.62; H10 1.45 -3.76 4.73; H11 0.53 -2.24 4.85; N12 -0.47 -2.73 2.17; C13 -1.74 -2.67 2.93; H14 -2.09 -3.67 3.22; H15 -1.65 -2.03 3.82; H16 -2.50 -2.21 2.28; H17 0.51 0.18 3.33; Al(s) -1.85 0.51 0.18; Al(s) -0.58 -2.51 0.22; Al(s) 1.51 -0.64 -0.12; Al(s) 2.23 -3.48 0.33"}}, "run_times": ["a search for a fragment's poses with the learned potential PET-MAD (105 atoms): 1,005 s on 16 vCPUs (AMD EPYC).", "a search for a step's saddles with the learned potential PET-MAD (105 atoms): 1,902 s on 16 vCPUs (AMD EPYC).", "rev-vdW-DF2 search for a saddle and its ends in our DFT code, with the learned potential PET-MAD choosing the steps (105 atoms): 1,771 s on 16 vCPUs (AMD EPYC).", "rev-vdW-DF2 relaxation of a slab in our DFT code (88 atoms): 45 s on 16 vCPUs (AMD EPYC).", "rev-vdW-DF2 single point on a slab in our DFT code, with a search for lower electronic states, 3 runs (88 to 105 atoms): 29 to 294 s each on 16 vCPUs (AMD EPYC).", "r²SCAN+rVV10 single point on a slab in our DFT code, with a search for lower electronic states, 2 runs (88 to 105 atoms): 112 to 177 s each on 16 vCPUs (AMD EPYC).", "optB88-vdW single point on a slab in our DFT code, with a search for lower electronic states, 2 runs (88 to 105 atoms): 32 to 54 s each on 16 vCPUs (AMD EPYC).", "RPBE single point on a slab in our DFT code, with a search for lower electronic states, 2 runs (88 to 105 atoms): 34 to 65 s each on 16 vCPUs (AMD EPYC).", "searches for saddles and their ends with a learned potential, and not DFT (105 atoms): 24 s on one shared H100.", "rev-vdW-DF2 force constants of an adsorbate by finite differences in our DFT code, 3 runs (105 atoms): 916 to 1,561 s each on 16 vCPUs (AMD EPYC)."]}